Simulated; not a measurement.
{"formula": "K4MnCl6", "space_group": "Im-3m", "property": "relaxed structure and formation energy", "method": {"name": "r²SCAN+U+rVV10 (U = 1.7 eV on Mn)", "program": "dft", "known_error": "On oxides and halides with a U in our tests, it missed measured formation enthalpies by 0.03 eV per atom and volumes by 2% on average. Its competing phases and elements may have used one too. Put on one zero, their energies agreed within 0.13 meV per atom in nine of ten, but about one magnetic run in fifty ended in another state."}, "notes": ["A learned potential took the relaxation's first steps, and DFT finished it. No distortion of lower symmetry was looked for, except any that an order of spins or orbitals brings, so the crystal may be unstable against one.", "The hull is built from a list of measured and predicted phases of these elements, in the same method. Most of those were relaxed by a learned potential and then loosely by DFT, which in a few left the potential's cell as it was.", "The energies of the metals with a U, and of O₂, F₂ and Cl₂, each have a shift that is fitted to measured formation enthalpies.", "The formation energy is relative to bcc K, Mn's fitted energy and Cl₂'s fitted energy.", "A real form can lie above another if it is made at high pressure or temperature. DFT can also misrank two forms, as r²SCAN puts rutile above anatase, and hcp Co above bcc.", "Its gap is called direct or indirect in the zone of the magnetic cell, which is twice as large as the crystal's primitive cell and folds its bands.", "In our tests on five chlorides and bromides, the gap in r²SCAN with a U was up to 1.5 eV too narrow.", "r²SCAN+U+rVV10 can choose the wrong magnetic order, or give one to a crystal that really has none."], "values": {"formation_energy_eV_per_atom": -2.032, "energy_above_hull_meV_per_atom": 65, "band_gap_eV": 4.12, "gap_is_direct": false, "least_direct_gap_eV": 4.29, "density_g_per_cm3": 2.07, "volume_Å3_per_atom": 30.86, "magnetic_order": "antiferromagnetic", "kind_of_order_is_decided_in_this_method": true, "net_moment_μB_per_formula_unit": 0.0, "dimensions_of_bonding": 3, "is_polar": false, "nearest_neighbours_Å": {"Mn–Cl": 2.56, "K–Cl": 3.13}, "neighbours": {"K": "6 Cl at 3.13 Å", "Mn": "6 Cl at 2.56 Å [MnCl₆ octahedron]", "Cl": "1 Mn at 2.56 Å and 4 K at 3.13 Å"}, "shortest_distances_of_other_pairs_Å": {"K–Mn": 3.81}, "lowest_mixture_of_other_formulas": [{"formula": "KCl", "space_group": "Fm-3m", "share_of_atoms": 0.545, "formation_energy_eV_per_atom": -2.232, "structure_is_from": "the Materials Project"}, {"formula": "KMnCl3", "space_group": "Pnma", "share_of_atoms": 0.455, "formation_energy_eV_per_atom": -1.919, "structure_is_from": "the Materials Project"}], "energy_above_that_mixture_meV_per_atom": 58}, "measured": ["Measured on K4MnCl6 (chloromanganokalite, R-3c): density 2.31 g/cm³.", "Measured on K4MnCl6 (K4CdCl6 type, R-3c): density 2.315 g/cm³ (293 K, flotation).", "Measured on K4MnCl6 (chloromanganokalite, R-3c): density 2.31 g/cm³ (single crystal, natural mineral, specific gravity)."], "structure": {"cell": {"a": 8.789}, "sites": [["K", "8c", 0.25, 0.25, 0.25], ["Mn", "2a", 0, 0, 0], ["Cl", "12e", 0.2915, 0, 0]], "relaxed_in": "r²SCAN+U+rVV10 (U = 1.7 eV on Mn)", "before_relaxation": {"source": "a calculated one from the Materials Project", "space_group": "Im-3m", "cell": {"a": 8.989}, "sites": [["K", "8c", 0.25, 0.25, 0.25], ["Mn", "2a", 0, 0, 0], ["Cl", "12e", 0.286, 0, 0]]}}, "notes_on_the_results": {"notes": ["The crystal lies 65 meV per atom above another structure of this formula, one built by analogy with a form of K₄MnBr₆, in space group R-3c. That structure has a formation energy of −2.097 eV per atom and 27.5 Å³ per atom, and is listed with 22 atoms in its primitive cell. On its own mesh of k-points, that structure's gap is 4.7 eV in r²SCAN+U+rVV10 (a full calculation may find another magnetic order, and a gap that differs by about 1 eV).", "The relaxed crystal is itself among the listed phases, one from the Materials Project, and the Materials Project or the COD lists a sample in its space group.", "The spins lie 7.6 Å or more apart and hardly couple, so they would be paramagnetic at all but the lowest temperatures.", "Occupations of the d shells' natural orbitals, out of 1 for each spin, with U = 1.7 eV on Mn: Mn, majority 1.00 × 5 and minority 0.10 × 2, 0.02 × 3."]}, "run_times": {"relaxation_and_ground_state": ["r²SCAN+U+rVV10 single point, 7 runs (spin-polarised): from 8 s (11 atoms, 32 k-points, light settings) to 20 s (22 atoms, 16 k-points, light settings) on 4 vCPUs (AMD EPYC), summing to 92 s.", "r²SCAN+U+rVV10 single point (22 atoms, 108 k-points, spin-polarised): 20 s on 16 vCPUs (AMD EPYC).", "r²SCAN+U+rVV10 relaxation (11 atoms, 3×3×3 k-mesh, spin-polarised, 5 steps): 16 s on 4 vCPUs (AMD EPYC).", "r²SCAN+U+rVV10 single point with band energies, 2 runs (22 atoms, 108 k-points, spin-polarised): 37 s (bands at 41 k-points) and 37 s (bands at 22 k-points) on 16 vCPUs (AMD EPYC).", "Together these used 32 vCPU-minutes."]}}